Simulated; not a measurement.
{"material": "amorphous SiO₂/largely crystalline HfO₂ with an oxide layer of 75% Sc and 25% In", "family": "dipole layers between amorphous silica and largely crystalline hafnia", "design": {"dopant": "Sc", "codopant": "In", "share": 25}, "added_cations_1e14_per_cm2": {"In": 1.81, "Sc": 5.44}, "method": "Learned potentials made this structure. NEP89 quenched the two films, and PET-MAD relaxed them, and then, with every mass set to 25 u, melted the middle of the stack at 5000 K, held it at 3200 K for 4.5 ps, cooled it to 1400 K in 9 ps and then to 100 K, and relaxed it. r²SCAN at 500 eV (PAW, Γ point, dipole correction) then relaxed it for up to 12 steps, towards 0.12 eV/Å. Atoms tagged 0 stayed where the potentials put them, and those tagged 2 moved as one body. The undoped stacks' and crystalline oxides' values were calculated beforehand in the DFT code, with the same PAW files. A threshold shift is the vacuum step of a blank, which is the same stack with a layer of HfO₂, less this stack's.", "check_against_measurements": "This method missed its check: for six elements, differences between mean shifts were 0.32 V off, where 0.25 was allowed and predicting no change gives 0.44. That supports a large change's direction, and not its size. The other quantities are unchecked. No measured shift was compared for In. Measured with Sc alone, in other stacks: −0.05 V for a whole film of its oxide, with fixed charge taken out (Adachi et al., ECS Transactions 11(4), 157, 2007).", "limits": "There is no silicon channel, gate metal or fixed charge, and the layer was put at the interface by hand. The potentials have no explicit long-range electrostatics. PET-MAD's energies favour large dipoles more than r²SCAN's do, so it probably exaggerates differences between layers. The slab's free faces can set its gap. The melt's height is fixed by an assumed volume for each oxide, which the added thickness mostly repeats.", "note": "This is one small glass. Its step scatters from glass to glass by 0.6 to 1.2 V, depending on the layer, so only the mean of many is a prediction. A state's shares are as the DFT code divides it among the atoms, and another division would give other shares.", "zero_of_the_shifts": "The blank only adds HfO₂ to HfO₂, which should shift nothing, yet its vacuum step lies 0.26 ± 0.05 V from that of the stack with no layer, for an unknown cause. So the zero of these shifts is unsure by about that much, and those from the blank were mostly more negative than the measured ones. This layer's mean shift is negative from the blank and positive from the stack with no layer, so the calculation doesn't show which way it moves a threshold.", "threshold_shift_of_all_cells_V": {"mean": -0.006, "standard_error": 0.071, "cells": 124, "mean_from_the_stack_with_no_layer": 0.261}, "r2SCAN": {"vacuum_step_hafnia_less_silica_eV": -1.28, "slab_gap_eV": 3.729, "highest_filled_state_shares": {"O": 0.95, "Si": 0.0, "Hf": 0.02, "Sc": 0.03, "In": 0.0}, "lowest_empty_state_shares": {"O": 0.57, "Si": 0.05, "Hf": 0.01, "Sc": 0.06, "In": 0.3}, "threshold_shift_V": -0.395, "largest_force_left_eV_per_angstrom": 0.108, "dopants": {"In": {"effective_coordination_number": 4.02, "oxygen_bond_angstrom": 2.068, "share_of_its_oxygens_on_Si": 0.62, "share_of_its_oxygens_on_Hf": 0.0}, "Sc": {"effective_coordination_number": 4.49, "oxygen_bond_angstrom": 2.054, "share_of_its_oxygens_on_Si": 0.48, "share_of_its_oxygens_on_Hf": 0.52}}, "Si_O_Si_bridges": 40, "oxygens_on_one_Si": 15, "O_O_bonds": 0}, "structure_from_the_learned_potentials": {"cell_angstrom": [10.5, 10.5, 29.0], "elements": "O O O Si O O O Si Si Si O O O O Si O O O O O O O O O O Si Si O O O Si Si O Si O O Si O O O Si Si Si O Si O O Si O O O O O O O O Si O Si O O Si Si O Si O Si Si O Si O O O Hf O O Hf O O Hf O O O Hf O O Hf Hf Hf O O Hf Hf O O O Hf Hf O O O O O O O Hf O Hf Hf Hf O O O O O O O Hf O O Hf O O Hf O Hf O O O Hf Hf O Hf O O O O O O O O Hf Hf O O Sc O Sc O In In O O O Sc O Sc Sc O O O O Sc O", "tags": "10011101101011011000001010011010111000100000101001110010001011000011011122122111111212222111221121222212211112121222111122112111111121211222212111111111111111111111", "positions_angstrom": [[9.744, 6.795, 14.065], [8.244, 7.063, 5.22], [1.873, 1.411, 7.039], [5.001, 4.477, 11.971], [4.076, 5.973, 12.126], [2.413, 6.074, 10.142], [1.326, 9.439, 7.308], [7.231, 6.273, 10.99], [9.857, 2.659, 9.708], [7.905, 9.722, 8.515], [6.561, 1.364, 11.892], [9.821, 8.393, 6.498], [8.697, 6.666, 11.589], [1.706, 1.336, 13.746], [4.308, 3.884, 6.428], [1.303, 9.933, 11.896], [6.183, 2.386, 9.459], [9.495, 9.501, 8.845], [7.973, 9.884, 5.305], [5.726, 4.216, 5.705], [7.394, 2.097, 5.572], [3.8, 10.243, 7.533], [0.556, 9.685, 14.392], [7.485, 3.846, 7.622], [7.374, 5.872, 9.427], [7.238, 3.66, 6.009], [0.405, 1.994, 6.788], [0.526, 2.62, 10.783], [6.526, 5.05, 11.848], [1.698, 5.361, 7.775], [4.8, 7.572, 12.144], [2.68, 9.256, 8.156], [4.441, 3.894, 10.6], [2.817, 9.823, 11.272], [8.587, 1.806, 10.309], [7.784, 0.582, 7.634], [1.443, 4.853, 6.245], [3.001, 4.612, 5.734], [4.998, 3.451, 13.209], [8.394, 4.509, 5.23], [8.338, 4.94, 8.479], [3.43, 1.327, 7.429], [1.965, 6.646, 8.714], [0.536, 7.417, 8.771], [9.913, 6.169, 12.578], [4.382, 4.26, 8.032], [9.334, 4.204, 9.507], [0.031, 8.687, 7.901], [7.431, 8.528, 7.477], [2.522, 9.774, 9.685], [3.792, 0.407, 11.951], [5.175, 7.986, 13.612], [0.649, 3.451, 6.152], [0.347, 5.81, 5.441], [7.048, 10.213, 9.821], [4.195, 2.248, 6.341], [9.213, 5.822, 5.756], [9.158, 5.789, 7.383], [7.051, 1.307, 10.32], [9.852, 1.128, 5.908], [3.507, 8.347, 11.565], [0.644, 0.205, 13.159], [8.248, 0.815, 6.081], [3.086, 7.684, 8.096], [8.273, 8.459, 6.062], [10.147, 2.132, 8.184], [2.322, 5.777, 11.71], [4.756, 3.142, 9.213], [3.798, 1.894, 8.901], [6.97, 10.181, 15.836], [2.86, 6.597, 14.635], [6.097, 7.45, 11.158], [9.17, 1.048, 21.504], [5.247, 9.884, 22.205], [7.38, 5.232, 18.933], [3.973, 2.742, 23.402], [5.446, 6.205, 21.892], [10.494, 10.471, 19.428], [9.504, 7.971, 21.04], [2.524, 4.353, 19.708], [1.724, 4.905, 17.929], [7.194, 6.95, 20.917], [0.337, 0.334, 16.827], [2.866, 7.768, 23.149], [3.996, 1.29, 15.219], [1.078, 4.418, 21.709], [5.34, 2.672, 21.862], [7.8, 1.005, 23.04], [0.409, 6.414, 21.692], [4.918, 0.878, 18.008], [6.845, 2.314, 19.506], [6.423, 0.369, 19.127], [2.626, 4.421, 23.012], [3.427, 9.722, 23.597], [8.982, 3.787, 21.178], [5.199, 9.449, 20.001], [0.008, 2.616, 21.969], [9.244, 9.848, 17.681], [6.045, 8.153, 22.694], [6.895, 5.992, 23.39], [3.832, 4.325, 21.367], [6.36, 4.39, 21.485], [7.749, 3.488, 14.399], [8.76, 9.526, 23.003], [1.172, 8.363, 22.239], [2.098, 0.484, 15.61], [8.537, 5.604, 16.428], [4.33, 7.761, 15.512], [8.28, 3.566, 19.304], [8.021, 7.627, 22.564], [4.161, 7.058, 17.47], [9.169, 2.675, 23.522], [1.436, 2.648, 20.03], [1.495, 2.751, 23.574], [1.596, 6.176, 23.453], [1.15, 0.759, 22.034], [5.866, 6.172, 15.649], [8.29, 7.161, 19.275], [9.865, 1.166, 12.9], [2.089, 8.392, 18.747], [10.257, 9.855, 21.441], [3.9, 7.795, 21.491], [0.941, 6.707, 16.319], [4.335, 2.514, 17.093], [6.184, 0.062, 23.78], [5.62, 5.549, 17.921], [9.985, 5.966, 19.624], [9.656, 2.685, 18.196], [2.792, 9.121, 15.572], [3.896, 7.953, 19.392], [0.748, 1.604, 18.462], [6.882, 7.315, 17.812], [7.932, 4.318, 22.888], [2.275, 4.309, 12.271], [6.463, 0.944, 21.476], [2.033, 6.281, 20.19], [0.834, 3.855, 14.861], [6.694, 2.757, 23.37], [9.325, 6.051, 22.9], [3.85, 0.946, 21.526], [4.051, 6.033, 23.411], [0.925, 6.807, 18.336], [2.725, 1.141, 23.173], [5.777, 9.125, 15.997], [8.349, 9.243, 15.793], [5.895, 4.267, 15.064], [3.906, 4.068, 15.73], [2.152, 4.987, 15.853], [9.704, 7.956, 17.904], [9.456, 4.602, 14.994], [7.996, 1.774, 13.34], [4.93, 6.235, 19.76], [7.442, 0.479, 17.217], [4.156, 3.899, 18.618], [7.659, 7.229, 16.005], [9.845, 4.555, 12.69], [4.803, 1.302, 13.375], [0.815, 3.102, 12.713], [6.683, 0.645, 14.541], [2.341, 1.868, 17.213], [1.012, 6.649, 12.249], [7.965, 9.445, 19.252], [1.175, 7.73, 14.707], [6.107, 3.672, 16.929]]}, "structure_after_r2SCAN": {"cell_angstrom": [10.5, 10.5, 29.0], "elements": "O O O Si O O O Si Si Si O O O O Si O O O O O O O O O O Si Si O O O Si Si O Si O O Si O O O Si Si Si O Si O O Si O O O O O O O O Si O Si O O Si Si O Si O Si Si O Si O O O Hf O O Hf O O Hf O O O Hf O O Hf Hf Hf O O Hf Hf O O O Hf Hf O O O O O O O Hf O Hf Hf Hf O O O O O O O Hf O O Hf O O Hf O Hf O O O Hf Hf O Hf O O O O O O O O Hf Hf O O Sc O Sc O In In O O O Sc O Sc Sc O O O O Sc O", "tags": "10011101101011011000001010011010111000100000101001110010001011000011011122122111111212222111221121222212211112121222111122112111111121211222212111111111111111111111", "positions_angstrom": [[9.663, 6.694, 13.989], [8.244, 7.063, 5.22], [1.873, 1.411, 7.039], [4.978, 4.446, 11.946], [4.048, 5.923, 12.088], [2.395, 6.049, 10.132], [1.326, 9.439, 7.308], [7.184, 6.252, 10.945], [9.838, 2.65, 9.697], [7.905, 9.722, 8.515], [6.504, 1.338, 11.838], [9.821, 8.393, 6.498], [8.652, 6.642, 11.526], [1.573, 1.245, 13.682], [4.308, 3.884, 6.428], [1.244, 9.842, 11.841], [6.179, 2.387, 9.417], [9.495, 9.501, 8.845], [7.973, 9.884, 5.305], [5.726, 4.216, 5.705], [7.394, 2.097, 5.572], [3.8, 10.243, 7.533], [0.452, 9.576, 14.295], [7.485, 3.846, 7.622], [7.342, 5.866, 9.382], [7.238, 3.66, 6.009], [0.405, 1.994, 6.788], [0.528, 2.561, 10.739], [6.499, 5.025, 11.81], [1.698, 5.361, 7.775], [4.751, 7.52, 12.084], [2.68, 9.256, 8.156], [4.416, 3.878, 10.577], [2.761, 9.764, 11.254], [8.558, 1.808, 10.275], [7.784, 0.582, 7.634], [1.443, 4.853, 6.245], [3.001, 4.612, 5.734], [4.968, 3.404, 13.165], [8.394, 4.509, 5.23], [8.338, 4.94, 8.479], [3.43, 1.327, 7.429], [1.965, 6.646, 8.714], [0.536, 7.417, 8.771], [9.858, 6.091, 12.499], [4.382, 4.26, 8.032], [9.334, 4.206, 9.506], [0.031, 8.687, 7.901], [7.431, 8.528, 7.477], [2.496, 9.772, 9.668], [3.721, 0.343, 11.941], [5.125, 7.932, 13.549], [0.649, 3.451, 6.152], [0.347, 5.81, 5.441], [7.03, 10.206, 9.802], [4.195, 2.248, 6.341], [9.213, 5.822, 5.756], [9.158, 5.789, 7.383], [7.028, 1.302, 10.287], [9.852, 1.128, 5.908], [3.448, 8.285, 11.521], [0.533, 0.107, 13.077], [8.248, 0.815, 6.081], [3.086, 7.684, 8.096], [8.273, 8.459, 6.062], [10.147, 2.132, 8.184], [2.286, 5.721, 11.695], [4.753, 3.139, 9.2], [3.798, 1.894, 8.901], [6.859, 10.06, 15.74], [2.771, 6.488, 14.496], [6.045, 7.421, 11.097], [8.98, 0.869, 21.356], [5.056, 9.706, 22.057], [7.196, 5.075, 18.814], [3.782, 2.563, 23.255], [5.255, 6.026, 21.744], [10.333, 10.326, 19.29], [9.323, 7.789, 20.89], [2.337, 4.187, 19.57], [1.566, 4.749, 17.788], [7.01, 6.772, 20.774], [0.22, 0.151, 16.708], [2.676, 7.588, 23.001], [3.885, 1.184, 15.113], [0.888, 4.239, 21.562], [5.149, 2.493, 21.714], [7.61, 0.826, 22.893], [0.218, 6.235, 21.544], [4.776, 0.7, 17.869], [6.637, 2.152, 19.395], [6.255, 0.19, 19.017], [2.436, 4.242, 22.864], [3.236, 9.543, 23.45], [8.781, 3.592, 21.012], [5.012, 9.267, 19.858], [-0.183, 2.437, 21.821], [9.113, 9.7, 17.592], [5.855, 7.974, 22.546], [6.704, 5.814, 23.242], [3.642, 4.146, 21.219], [6.17, 4.212, 21.338], [7.702, 3.405, 14.345], [8.57, 9.347, 22.855], [0.981, 8.184, 22.092], [1.983, 0.346, 15.512], [8.365, 5.47, 16.334], [4.227, 7.644, 15.414], [8.072, 3.388, 19.135], [7.831, 7.448, 22.416], [3.982, 6.883, 17.337], [8.978, 2.496, 23.374], [1.255, 2.474, 19.887], [1.305, 2.572, 23.427], [1.406, 5.997, 23.306], [0.96, 0.58, 21.886], [5.746, 6.061, 15.525], [8.114, 6.984, 19.143], [9.756, 1.042, 12.783], [1.895, 8.229, 18.587], [10.067, 9.676, 21.293], [3.709, 7.616, 21.343], [0.82, 6.565, 16.176], [4.213, 2.361, 16.986], [5.993, -0.117, 23.632], [5.439, 5.386, 17.82], [9.812, 5.779, 19.477], [9.453, 2.476, 18.056], [2.684, 8.99, 15.467], [3.69, 7.779, 19.261], [0.59, 1.459, 18.306], [6.691, 7.177, 17.712], [7.742, 4.14, 22.74], [2.24, 4.25, 12.237], [6.273, 0.765, 21.328], [1.859, 6.126, 20.048], [0.751, 3.754, 14.764], [6.503, 2.578, 23.223], [9.134, 5.872, 22.752], [3.659, 0.767, 21.379], [3.861, 5.854, 23.264], [0.741, 6.638, 18.184], [2.535, 0.962, 23.025], [5.66, 9.014, 15.915], [8.218, 9.111, 15.671], [5.859, 4.151, 15.012], [3.843, 3.969, 15.659], [2.087, 4.879, 15.739], [9.521, 7.789, 17.757], [9.396, 4.554, 14.916], [7.932, 1.697, 13.305], [4.743, 6.066, 19.629], [7.328, 0.34, 17.127], [3.984, 3.732, 18.504], [7.511, 7.12, 15.916], [9.792, 4.482, 12.592], [4.765, 1.24, 13.32], [0.774, 3.023, 12.666], [6.588, 0.554, 14.465], [2.206, 1.733, 17.086], [0.957, 6.586, 12.197], [7.811, 9.29, 19.152], [1.092, 7.624, 14.589], [6.004, 3.502, 16.864]]}, "run_times": ["melt and quench of 2 cells with the learned potential PET-MAD, 64 runs (164 atoms): 2,433 to 5,319 s each on 4 vCPUs (AMD EPYC, Intel Xeon).", "r²SCAN relaxation, 126 runs (164 atoms): 102 to 1,076 s each on 16 vCPUs (AMD EPYC, Intel Xeon).", "HSE06 single point, 4 runs (164 atoms): 652 to 1,494 s each on 16 vCPUs (AMD EPYC, Intel Xeon)."]}